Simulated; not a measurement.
{"formula": "Sr3Rh2Zn4", "space_group": "C2/m", "property": "relaxed structure and formation energy", "method": {"name": "r²SCAN", "program": "dft", "known_error": "On alloys and other crystals with few anions or none in our tests, it missed measured formation enthalpies by 0.05 eV per atom and volumes by 1.5% on average. Its competing phases and elements may have used any of our builds. Put on one zero, their energies agreed within 0.13 meV per atom in nine of ten, but about one magnetic run in fifty ended in another state."}, "notes": ["A learned potential took the relaxation's first steps, and DFT finished it. No distortion of lower symmetry was looked for, except any that an order of spins or orbitals brings, so the crystal may be unstable against one.", "The hull is built from a list of measured and predicted phases of these elements, in the same method. Most of those were relaxed by a learned potential and then loosely by DFT, which in a few left the potential's cell as it was.", "In our tests the cohesive energies of 22 transition metals missed by 0.4 eV per atom on average, and a compound carries its elements' errors in proportion.", "The states at the Fermi level are averaged over about 0.1 eV.", "A label such as Sr1 counts that element's sites, in the structure's order.", "The formation energy is relative to fcc Sr (ferromagnetic in r²SCAN, unlike the real metal; the moments lower that metal by about 8 meV per Sr atom), fcc Rh and hcp Zn.", "Our list of phases has no other structure of this formula, so none was compared."], "values": {"formation_energy_eV_per_atom": -0.331, "energy_above_hull_meV_per_atom": 53, "cohesive_energy_eV_per_atom": 2.79, "band_gap_eV": 0.0, "states_at_fermi_level_per_eV_per_atom": 0.46, "unenhanced_sommerfeld_coefficient_mJ_per_K2_per_mol_of_atoms": 1.08, "density_g_per_cm3": 5.67, "volume_Å3_per_atom": 23.75, "magnetic_order": "none", "dimensions_of_bonding": 3, "is_polar": false, "nearest_neighbours_Å": {"Rh–Zn": 2.45, "Sr–Zn": 3.22, "Sr–Rh": 3.24}, "neighbours": {"Sr1": "8 Zn (2 at 3.22, 4 at 3.29 and 2 at 3.40 Å) and 4 Rh at 3.29 Å", "Sr2": "4 Rh (1 at 3.24, 2 at 3.32 and 1 at 3.39 Å) and 8 Zn at 3.25 to 3.48 Å", "Rh": "3 Zn (1 at 2.45 and 2 at 2.47 Å) and 6 Sr at 3.24 to 3.39 Å", "Zn1": "2 Rh at 2.47 Å, 1 Zn at 2.62 Å and 6 Sr (1 at 3.22, 1 at 3.25 and 4 at 3.35 Å)", "Zn2": "1 Rh at 2.45 Å, 2 Zn at 2.60 Å and 6 Sr at 3.29 to 3.48 Å"}, "lowest_mixture_of_other_formulas": [{"formula": "SrRhZn2", "space_group": "Pnma", "share_of_atoms": 0.593, "formation_energy_eV_per_atom": -0.416, "structure_is_from": "Alexandria"}, {"formula": "Sr2RhZn", "space_group": "R3m", "share_of_atoms": 0.296, "formation_energy_eV_per_atom": -0.373, "structure_is_from": "Alexandria"}, {"formula": "SrZn2", "space_group": "Imma", "share_of_atoms": 0.111, "formation_energy_eV_per_atom": -0.246, "structure_is_from": "the Materials Project"}], "energy_above_that_mixture_meV_per_atom": 53}, "structure": {"cell": {"a": 11.557, "b": 4.338, "c": 8.686, "beta": 100.94}, "sites": [["Sr", "2a", 0, 0, 0], ["Sr", "4i", 0.3269, 0, 0.3444], ["Rh", "4i", 0.3942, 0, 0.724], ["Zn", "4i", 0.0514, 0, 0.3781], ["Zn", "4i", 0.2816, 0, 0.9369]], "relaxed_in": "r²SCAN", "before_relaxation": {"source": "a calculated one from the Alexandria database", "space_group": "C2/m", "cell": {"a": 11.658, "b": 4.337, "c": 8.892, "beta": 103.96}, "sites": [["Sr", "2a", 0, 0, 0], ["Sr", "4i", 0.3245, 0, 0.3484], ["Rh", "4i", 0.3937, 0, 0.7287], ["Zn", "4i", 0.0477, 0, 0.3768], ["Zn", "4i", 0.2816, 0, 0.9344]]}}, "notes_on_the_results": {"notes": ["No lower state came from starting with parallel or opposed spins."]}, "run_times": {"relaxation_and_ground_state": ["The learned potential PET-MAD, first guess at the structure, which DFT may not use (9 atoms): 12 s on 4 vCPUs (AMD EPYC).", "r²SCAN single point, 4 runs (9 atoms): from 15 s (162 k-points, light settings) to 19 s (48 k-points, spin-polarised) on 4 vCPUs (AMD EPYC), summing to 68 s.", "r²SCAN single point, 9 runs: from 9 s (9 atoms, 162 k-points, spin-polarised, light settings) to 23 s (18 atoms, 96 k-points, spin-polarised, light settings) on 16 vCPUs (AMD EPYC), summing to 2.2 min.", "r²SCAN relaxation (9 atoms, 200 k-points, 5 steps): 14 s on 16 vCPUs (AMD EPYC).", "r²SCAN single point with band energies (9 atoms, 200 k-points, bands at 324 k-points): 16 s on 16 vCPUs (AMD EPYC).", "Together these used 48 vCPU-minutes."]}}